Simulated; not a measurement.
{"material": "amorphous SiO₂/largely crystalline HfO₂ with an oxide layer of 50% Nb and 50% Sc", "family": "dipole layers between amorphous silica and largely crystalline hafnia", "design": {"dopant": "Sc", "codopant": "Nb", "share": 50}, "added_cations_1e14_per_cm2": {"Nb": 3.63, "Sc": 3.63}, "method": "Learned potentials made this structure. NEP89 quenched the two films, and PET-MAD relaxed them, and then, with every mass set to 25 u, melted the middle of the stack at 5000 K, held it at 3200 K for 4.5 ps, cooled it to 1400 K in 9 ps and then to 100 K, and relaxed it. r²SCAN at 500 eV (PAW, Γ point, dipole correction) then relaxed it for up to 12 steps, towards 0.12 eV/Å. Atoms tagged 0 stayed where the potentials put them, and those tagged 2 moved as one body. The undoped stacks' and crystalline oxides' values were calculated beforehand in the DFT code, with the same PAW files. A threshold shift is the vacuum step of a blank, which is the same stack with a layer of HfO₂, less this stack's.", "check_against_measurements": "This method missed its check: for six elements, differences between mean shifts were 0.32 V off, where 0.25 was allowed and predicting no change gives 0.44. That supports a large change's direction, and not its size. The other quantities are unchecked. No measured shift was compared for Nb. Measured with Sc alone, in other stacks: −0.05 V for a whole film of its oxide, with fixed charge taken out (Adachi et al., ECS Transactions 11(4), 157, 2007).", "limits": "There is no silicon channel, gate metal or fixed charge, and the layer was put at the interface by hand. The potentials have no explicit long-range electrostatics. PET-MAD's energies favour large dipoles more than r²SCAN's do, so it probably exaggerates differences between layers. The slab's free faces can set its gap. The melt's height is fixed by an assumed volume for each oxide, which the added thickness mostly repeats.", "note": "This is one small glass. Its step scatters from glass to glass by 0.6 to 1.2 V, depending on the layer, so only the mean of many is a prediction. A state's shares are as the DFT code divides it among the atoms, and another division would give other shares.", "zero_of_the_shifts": "The blank only adds HfO₂ to HfO₂, which should shift nothing, yet its vacuum step lies 0.26 ± 0.05 V from that of the stack with no layer, for an unknown cause. So the zero of these shifts is unsure by about that much, and those from the blank were mostly more negative than the measured ones. This layer's mean shift is negative from the blank and positive from the stack with no layer, so the calculation doesn't show which way it moves a threshold.", "threshold_shift_of_all_cells_V": {"mean": -0.1, "standard_error": 0.065, "cells": 128, "mean_from_the_stack_with_no_layer": 0.164}, "r2SCAN": {"vacuum_step_hafnia_less_silica_eV": -0.788, "slab_gap_eV": 3.171, "highest_filled_state_shares": {"Si": 0.0, "O": 0.94, "Hf": 0.06, "Nb": 0.0, "Sc": 0.0}, "lowest_empty_state_shares": {"Si": 0.01, "O": 0.3, "Hf": 0.02, "Nb": 0.64, "Sc": 0.04}, "threshold_shift_V": -0.372, "largest_force_left_eV_per_angstrom": 0.102, "dopants": {"Nb": {"effective_coordination_number": 4.68, "oxygen_bond_angstrom": 1.919, "share_of_its_oxygens_on_Si": 0.28, "share_of_its_oxygens_on_Hf": 0.28}, "Sc": {"effective_coordination_number": 4.99, "oxygen_bond_angstrom": 2.079, "share_of_its_oxygens_on_Si": 0.28, "share_of_its_oxygens_on_Hf": 0.44}}, "Si_O_Si_bridges": 44, "oxygens_on_one_Si": 8, "O_O_bonds": 0}, "structure_from_the_learned_potentials": {"cell_angstrom": [10.5, 10.5, 30.0], "elements": "Si Si O O Si O Si O Si Si O O O O O O Si O O Si O O Si O O O O O Si O O O O Si O O Si Si O O Si O Si Si O O Si Si O O O O O O Si O O O O O O O Si O O Si O Si Si O O Si O O O O O O Hf O Hf O O O Hf O O O O O O O Hf O O Hf O O O Hf O Hf Hf Hf Hf O Hf O Hf Hf O Hf O O O O O Hf O O Hf Hf O O Hf Hf O O O O O O O O O Hf Hf O O O Hf O Hf Hf O Nb O O O O Sc O O Sc O Nb O O Nb O Nb O O O Sc O O Sc", "tags": "010100001110000111011110010011111110011000011100010101100011100111101110222111122111211111221222111121221221211221212112212121111211122211211112111111111111111111111111", "positions_angstrom": [[4.026, 0.804, 6.358], [7.199, 7.55, 11.733], [7.85, 9.579, 5.512], [7.414, 7.185, 10.16], [6.425, 9.243, 6.269], [7.815, 1.216, 8.725], [9.622, 6.257, 6.187], [5.628, 2.714, 9.005], [4.352, 7.653, 11.026], [2.902, 2.583, 11.025], [0.885, 5.476, 11.942], [0.784, 2.546, 5.667], [5.471, 4.987, 5.718], [0.204, 5.222, 5.486], [9.85, 6.064, 7.805], [4.951, 7.552, 9.494], [6.789, 1.924, 9.801], [1.689, 9.959, 9.743], [6.724, 6.075, 7.779], [6.229, 6.538, 9.249], [10.355, 4.304, 9.877], [3.637, 3.894, 10.439], [0.312, 4.051, 11.423], [9.876, 7.841, 5.84], [8.093, 5.905, 5.677], [3.568, 9.052, 11.28], [2.8, 4.302, 5.606], [1.184, 4.244, 7.679], [7.718, 10.389, 11.364], [7.418, 3.0, 10.863], [1.502, 6.253, 9.43], [2.494, 1.824, 9.658], [5.607, 7.415, 12.042], [4.754, 4.053, 9.297], [5.753, 5.151, 9.912], [3.598, 0.368, 7.891], [8.024, 10.09, 8.635], [1.697, 6.524, 11.024], [5.82, 0.635, 13.669], [4.524, 2.376, 6.202], [1.084, 0.961, 5.97], [5.212, 10.276, 5.885], [9.383, 9.387, 6.081], [8.265, 2.617, 12.204], [9.554, 3.585, 12.31], [3.923, 1.895, 12.078], [1.238, 4.073, 6.067], [2.177, 0.593, 8.68], [4.113, 4.438, 7.858], [6.612, 6.6, 20.302], [6.049, 7.687, 5.871], [3.277, 6.488, 11.335], [2.629, 0.649, 5.489], [8.42, 9.622, 10.116], [7.716, 3.313, 15.146], [6.734, 9.429, 7.871], [9.28, 9.691, 7.687], [1.032, 0.646, 7.558], [6.381, 0.618, 10.739], [1.485, 2.972, 11.697], [1.106, 7.979, 11.324], [10.432, 10.447, 5.388], [4.257, 4.004, 6.301], [8.661, 0.443, 14.256], [7.468, 9.097, 12.343], [1.949, 9.358, 11.223], [1.431, 10.128, 12.553], [0.467, 5.274, 8.699], [4.462, 1.469, 13.586], [8.678, 1.065, 11.901], [4.325, 2.693, 14.702], [6.55, 6.152, 6.184], [5.457, 9.849, 23.8], [7.923, 8.43, 22.457], [2.907, 9.973, 23.913], [6.498, 3.259, 19.852], [3.83, 4.848, 18.213], [0.145, 1.266, 21.863], [2.641, 3.155, 18.604], [10.43, 10.0, 23.956], [9.759, 1.426, 23.603], [2.662, 10.026, 16.372], [0.175, 8.291, 21.904], [2.684, 8.197, 14.426], [9.526, 4.764, 23.47], [2.468, 3.545, 16.396], [1.333, 8.272, 18.379], [9.228, 6.512, 20.168], [9.258, 10.067, 20.059], [0.176, 4.778, 21.833], [3.018, 6.63, 23.841], [7.947, 4.578, 22.286], [5.34, 1.503, 19.629], [0.522, 3.089, 23.75], [8.392, 6.456, 23.931], [6.678, 10.034, 22.23], [7.867, 4.942, 15.046], [1.674, 1.329, 18.272], [5.381, 5.004, 21.858], [2.533, 6.55, 18.561], [5.486, 1.374, 21.994], [5.168, 8.4, 19.643], [4.162, 8.312, 23.351], [1.852, 3.085, 22.224], [7.918, 10.004, 18.425], [2.675, 8.339, 21.937], [1.563, 10.036, 22.307], [9.274, 2.887, 19.466], [4.214, 1.126, 23.604], [0.006, 1.217, 19.628], [1.243, 6.508, 20.181], [9.584, 8.105, 23.508], [0.332, 6.516, 23.812], [5.339, 8.429, 21.699], [2.752, 4.877, 21.996], [0.076, 9.367, 15.26], [5.739, 1.816, 24.612], [5.191, 4.896, 19.818], [6.935, 1.353, 18.344], [8.609, 3.036, 24.312], [6.888, 6.404, 22.413], [10.285, 4.725, 19.758], [7.998, 0.946, 22.882], [3.988, 3.084, 20.137], [4.281, 5.013, 23.505], [7.832, 6.628, 18.663], [5.314, 8.762, 15.37], [6.525, 10.155, 20.178], [4.036, 6.703, 19.945], [3.438, 3.09, 23.674], [1.314, 10.052, 20.181], [6.606, 8.312, 18.282], [8.016, 7.864, 15.01], [5.51, 6.842, 23.787], [2.692, 1.221, 22.082], [1.645, 6.54, 22.243], [7.638, 3.321, 18.16], [2.256, 6.499, 16.532], [5.97, 4.369, 24.292], [4.123, 10.204, 19.456], [2.485, 9.916, 18.337], [10.468, 6.004, 14.855], [10.382, 8.295, 19.786], [6.799, 2.883, 23.372], [9.688, 0.616, 17.827], [8.753, 6.406, 14.329], [8.984, 4.988, 18.09], [8.224, 6.571, 12.497], [7.481, 2.864, 13.604], [7.862, 10.187, 16.412], [4.644, 4.096, 16.251], [6.447, 5.103, 18.145], [8.94, 2.618, 15.979], [2.889, 1.594, 15.944], [9.094, 8.195, 18.239], [1.685, 9.816, 14.464], [3.869, 8.103, 17.835], [4.678, 5.996, 15.563], [3.95, 7.682, 15.821], [6.527, 3.208, 16.255], [9.608, 0.606, 15.76], [0.947, 1.202, 15.255], [1.186, 4.813, 18.273], [3.258, 0.553, 14.201], [6.976, 9.763, 14.641], [1.244, 3.042, 20.185], [4.2, 2.034, 17.766], [1.093, 5.037, 16.201]]}, "structure_after_r2SCAN": {"cell_angstrom": [10.5, 10.5, 30.0], "elements": "Si Si O O Si O Si O Si Si O O O O O O Si O O Si O O Si O O O O O Si O O O O Si O O Si Si O O Si O Si Si O O Si Si O O O O O O Si O O O O O O O Si O O Si O Si Si O O Si O O O O O O Hf O Hf O O O Hf O O O O O O O Hf O O Hf O O O Hf O Hf Hf Hf Hf O Hf O Hf Hf O Hf O O O O O Hf O O Hf Hf O O Hf Hf O O O O O O O O O Hf Hf O O O Hf O Hf Hf O Nb O O O O Sc O O Sc O Nb O O Nb O Nb O O O Sc O O Sc", "tags": "010100001110000111011110010011111110011000011100010101100011100111101110222111122111211111221222111121221221211221212112212121111211122211211112111111111111111111111111", "positions_angstrom": [[4.026, 0.804, 6.358], [7.157, 7.564, 11.699], [7.85, 9.579, 5.512], [7.368, 7.229, 10.122], [6.425, 9.243, 6.269], [7.815, 1.216, 8.725], [9.622, 6.257, 6.187], [5.628, 2.714, 9.005], [4.312, 7.637, 11.023], [2.848, 2.599, 10.997], [0.827, 5.495, 11.94], [0.784, 2.546, 5.667], [5.471, 4.987, 5.718], [0.204, 5.222, 5.486], [9.85, 6.064, 7.805], [4.894, 7.523, 9.483], [6.787, 1.926, 9.788], [1.716, 9.936, 9.711], [6.724, 6.075, 7.779], [6.194, 6.538, 9.237], [10.327, 4.311, 9.867], [3.618, 3.892, 10.42], [0.265, 4.069, 11.416], [9.876, 7.841, 5.84], [8.093, 5.905, 5.677], [3.543, 9.037, 11.293], [2.8, 4.302, 5.606], [1.184, 4.244, 7.679], [7.693, 10.399, 11.356], [7.417, 3.012, 10.829], [1.487, 6.257, 9.441], [2.42, 1.856, 9.629], [5.576, 7.4, 12.024], [4.75, 4.047, 9.295], [5.746, 5.148, 9.909], [3.598, 0.368, 7.891], [8.024, 10.09, 8.635], [1.662, 6.534, 11.036], [5.707, 0.652, 13.622], [4.524, 2.376, 6.202], [1.084, 0.961, 5.97], [5.212, 10.276, 5.885], [9.383, 9.387, 6.081], [8.228, 2.626, 12.184], [9.518, 3.591, 12.313], [3.84, 1.874, 12.038], [1.238, 4.073, 6.067], [2.177, 0.593, 8.68], [4.113, 4.438, 7.858], [6.341, 6.572, 20.208], [6.049, 7.687, 5.871], [3.239, 6.477, 11.354], [2.629, 0.649, 5.489], [8.413, 9.632, 10.118], [7.568, 3.312, 15.096], [6.734, 9.429, 7.871], [9.28, 9.691, 7.687], [1.032, 0.646, 7.558], [6.365, 0.628, 10.723], [1.45, 3.008, 11.687], [1.082, 7.994, 11.322], [10.432, 10.447, 5.388], [4.257, 4.004, 6.301], [8.474, 0.465, 14.216], [7.405, 9.107, 12.314], [1.934, 9.366, 11.203], [1.369, 10.195, 12.471], [0.467, 5.274, 8.699], [4.346, 1.471, 13.554], [8.658, 1.077, 11.883], [4.174, 2.705, 14.648], [6.55, 6.152, 6.184], [5.156, 9.819, 23.714], [7.622, 8.4, 22.371], [2.607, 9.943, 23.827], [6.239, 3.222, 19.764], [3.597, 4.812, 18.13], [-0.153, 1.25, 21.773], [2.405, 3.124, 18.533], [10.13, 9.971, 23.87], [9.458, 1.396, 23.517], [2.468, 9.996, 16.304], [-0.124, 8.248, 21.816], [2.497, 8.221, 14.346], [9.225, 4.734, 23.384], [2.313, 3.524, 16.316], [1.096, 8.249, 18.298], [8.962, 6.497, 20.084], [8.994, 10.042, 19.972], [-0.121, 4.751, 21.744], [2.718, 6.6, 23.755], [7.646, 4.548, 22.2], [5.084, 1.462, 19.536], [0.222, 3.059, 23.664], [8.091, 6.426, 23.845], [6.378, 10.004, 22.144], [7.703, 4.94, 15.0], [1.432, 1.309, 18.198], [5.094, 4.965, 21.773], [2.292, 6.526, 18.476], [5.186, 1.344, 21.908], [4.917, 8.364, 19.56], [3.861, 8.282, 23.265], [1.551, 3.055, 22.138], [7.666, 9.97, 18.346], [2.374, 8.31, 21.851], [1.263, 10.006, 22.221], [9.026, 2.86, 19.383], [3.913, 1.096, 23.518], [-0.246, 1.201, 19.548], [0.974, 6.459, 20.076], [9.283, 8.075, 23.422], [0.031, 6.486, 23.726], [5.047, 8.395, 21.618], [2.452, 4.848, 21.91], [-0.104, 9.379, 15.161], [5.439, 1.786, 24.526], [4.941, 4.86, 19.731], [6.695, 1.32, 18.265], [8.309, 3.006, 24.226], [6.587, 6.374, 22.327], [10.041, 4.711, 19.66], [7.697, 0.916, 22.796], [3.728, 3.056, 20.061], [3.981, 4.983, 23.419], [7.585, 6.6, 18.579], [5.11, 8.786, 15.341], [6.258, 10.118, 20.085], [3.774, 6.667, 19.864], [3.137, 3.06, 23.588], [1.041, 10.023, 20.097], [6.357, 8.285, 18.2], [7.847, 7.87, 14.941], [5.21, 6.812, 23.702], [2.391, 1.192, 21.996], [1.344, 6.51, 22.157], [7.398, 3.285, 18.096], [2.068, 6.466, 16.443], [5.669, 4.339, 24.206], [3.858, 10.168, 19.4], [2.237, 9.9, 18.271], [10.313, 6.01, 14.806], [10.124, 8.274, 19.693], [6.498, 2.853, 23.286], [9.466, 0.578, 17.753], [8.607, 6.405, 14.298], [8.738, 4.963, 18.027], [8.177, 6.571, 12.447], [7.388, 2.869, 13.546], [7.661, 10.178, 16.339], [4.467, 4.146, 16.183], [6.196, 5.068, 18.052], [8.788, 2.624, 15.935], [2.743, 1.588, 15.883], [8.85, 8.165, 18.146], [1.526, 9.853, 14.387], [3.63, 8.088, 17.774], [4.501, 6.036, 15.502], [3.737, 7.708, 15.76], [6.352, 3.196, 16.173], [9.437, 0.584, 15.703], [0.788, 1.195, 15.178], [0.953, 4.774, 18.165], [3.157, 0.532, 14.173], [6.792, 9.743, 14.592], [0.982, 3.033, 20.091], [3.969, 1.961, 17.716], [0.928, 4.986, 16.11]]}, "run_times": ["melt and quench of 2 cells with the learned potential PET-MAD, 64 runs (168 atoms): 2,104 to 5,550 s each on 4 vCPUs (AMD EPYC, Intel Xeon).", "r²SCAN relaxation, 128 runs (168 atoms): 101 to 1,248 s each on 16 vCPUs (AMD EPYC, Intel Xeon).", "HSE06 single point, 4 runs (168 atoms): 422 to 907 s each on 16 vCPUs (AMD EPYC, Intel Xeon)."]}